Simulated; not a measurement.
{"formula": "BaLaMgRuO6", "space_group": "I-4", "property": "surface energy and band edges", "of": {"face": "(1 0 0)", "termination": "2 O, with BaLaMgRuO2 at 1.16 Å beneath it as cut"}, "method": {"name": "r²SCAN on a slab, with HSE06 for the band edges that are marked so", "program": "dft", "known_error": "Magnets with a gap are untested, and on ten faces of other crystals ionisation energies were on average 0.8 eV too low in r²SCAN and 0.4 eV off in HSE06, and up to 1.7 and 1.1 too low."}, "notes": ["Those differ slightly, which adds to the error of any difference between the runs, and can by itself fail a check.", "The slab was started in the crystal's magnetic order, and no other was tried at the face.", "The band edges are the crystal's own, and leave out the face's states in the gap.", "The moments are sizes, for each element's outermost atoms, however deep those lie. Each is within a sphere whose radius is about 0.4 of its atom's shortest bond, so a change in that bond at the face changes the value by that alone.", "The cut breaks 13.3 Ba–O (2.80 to 2.99 Å), 13.3 La–O (2.80 to 3.15 Å), 4.4 Mg–O (2.07 Å) and 4.4 Ru–O (1.96 Å) bonds per nm², for the two new faces together.", "The slab's atoms weren't shaken in DFT, so any distortion that orders the orbitals at the face may have been missed. In our tests with a U on six faces whose ions have a choice of orbitals, shaking lowered two surface energies, by 12 and 23%.", "The slab is bare and stoichiometric. A learned potential (PET-OMat) chose its cut and starting positions, from which r²SCAN relaxed it, with its middle held. A reconstruction may have been missed.", "The remaining notes are on the crystal's structure and ground state.", "r²SCAN can choose the wrong magnetic order, or give one to a crystal that really has none."], "caution": "The crystal's structure or ground state is in some doubt; see the notes after the results.", "structure": {"cell": {"a": 5.605, "c": 8.063}, "sites": [["Ba", "2a", 0, 0, 0], ["La", "2b", 0, 0, 0.5], ["Mg", "2c", 0, 0.5, 0.25], ["Ru", "2d", 0, 0.5, 0.75], ["O", "4f", 0, 0.5, 0.5074], ["O", "8g", 0.2007, 0.215, 0.7346]], "relaxed_in": "r²SCAN", "starting_structure": "a calculated one from the Materials Project", "slab": {"atoms": 120, "thickness_A": 16.8, "surface_cell": {"a": 8.06, "b": 11.21, "gamma": 90.0}}}, "values": {"surface_energy_J_per_m2": 1.25, "ionisation_energy_eV": 5.63, "electron_affinity_eV": 4.44, "ionisation_energy_hse06_eV": 6.65, "electron_affinity_hse06_eV": 4.17, "gap_at_face_eV": 1.09, "filled_surface_states_above_valence_top_eV": 0.1, "tensile_surface_stress_averaged_over_directions_N_per_m": 0.2, "outer_atoms_move_out_from_slab_middle_A": {"O": {"least": -0.22, "greatest": -0.09}}, "moment_within_spheres_of_topmost_atoms_μB": {"Ru": 1.35}, "their_moment_within_spheres_in_the_crystal_μB": {"Ru": 1.54}}, "ground_state": {"method": "r²SCAN", "program": "dft", "energy_above_hull_meV_per_atom": 14, "magnetic_order": "antiferromagnetic"}, "notes_on_the_results": {"notes": ["Another cut of this face gives 1.3 J/m².", "The remaining notes are on the crystal's structure and ground state.", "Without a U, the gap in r²SCAN of a compound with moments on an open d shell can be several times too narrow.", "The ground state leaves out spin–orbit coupling, which is strong on Ru, and can change or remove the moments, and with them the order and any gap."]}, "run_times": {"this_property": ["The learned potential PET-OMat, first guess at the structure, which DFT may not use (20 atoms): 10 s on 4 vCPUs (Intel Xeon).", "The learned potential PET-OMat, screening and relaxations of candidate slabs, 5 runs: from 1.8 min (at most 96 atoms, 1 face) to 7.4 min (at most 200 atoms, 6 faces) on 16 vCPUs, summing to 17 min.", "r²SCAN relaxation in a fixed cell (80 atoms, 4 k-points, spin-polarised, cell with vacuum, 6 steps): 6 s on one H100 GPU.", "r²SCAN relaxation in a fixed cell (80 atoms, 4 k-points, spin-polarised, cell with vacuum, 6 steps): 1.8 min on 16 vCPUs (Intel Xeon).", "r²SCAN single point (80 atoms, 6 k-points, spin-polarised, cell with vacuum): 6 s on one H100 GPU.", "r²SCAN single point, 2 runs (20 atoms, spin-polarised): 87 s (144 k-points) and 97 s (54 k-points) on 4 vCPUs.", "r²SCAN single point, 3 runs (spin-polarised): from 86 s (20 atoms, 900 k-points) to 2.6 min (20 atoms, 833 k-points) on 16 vCPUs, summing to 5.7 min.", "r²SCAN relaxation in a fixed cell, 5 runs (spin-polarised, cell with vacuum): from 2.3 min (120 atoms, 4 k-points, 5 steps) to 15 min (100 atoms, 28 k-points, 7 steps) on 16 vCPUs, summing to 29 min.", "r²SCAN single point, 16 runs (spin-polarised): from 11 s (20 atoms, 54 k-points) to 19 min (100 atoms, 60 k-points, cell with vacuum) on 16 vCPUs, summing to 78 min.", "r²SCAN single point (100 atoms, 60 k-points, spin-polarised, cell with vacuum): 13 min on 32 vCPUs (Intel Xeon).", "r²SCAN single point with band energies, 2 runs (120 atoms, bands at 14 k-points, spin-polarised, cell with vacuum): 4.3 min (6 k-points) and 6.5 min (12 k-points) on 16 vCPUs (AMD EPYC).", "r²SCAN single point with band energies (20 atoms, 30 k-points, bands at 1 k-point, spin-polarised): 22 s on 4 vCPUs (AMD EPYC).", "HSE06 single point with band energies (20 atoms, 30 k-points, bands at 5 k-points, spin-polarised): 51 s on 16 vCPUs (AMD EPYC).", "HSE06 single point, 3 runs (spin-polarised, cell with vacuum): from 5.8 min (80 atoms, 4 k-points) to 13 min (60 atoms, 12 k-points) on 16 vCPUs (AMD EPYC), summing to 25 min.", "r²SCAN single point, 3 runs (spin-polarised, cell with vacuum): from 7.1 min (60 atoms, 16 k-points) to 2.3 h (60 atoms, 100 k-points) on 16 vCPUs (AMD EPYC), summing to 2.8 h.", "r²SCAN single point (100 atoms, 49 k-points, spin-polarised, cell with vacuum): 87 min on 32 vCPUs (Intel Xeon).", "Together these used 143 vCPU-hours and 12 s of an H100.", "These runs were for 7 cuts of its faces together."]}}